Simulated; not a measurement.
{"formula": "La2AgSn", "space_group": "P4/mmm", "property": "electric field gradients and quadrupole couplings", "method": {"name": "r²SCAN", "program": "dft", "known_error": "In our tests on 74 crystals, none a known magnet or with a U, 83 quadrupole couplings lay typically 10% from the measured ones, but small ones can be far off, and in four salts with nearly degenerate d orbitals Fe's Mössbauer splittings were mostly 1.6 to 3 times too large."}, "notes": ["The gradients are for atoms at rest. Vzz is the tensor's principal value of largest size. A coupling is the size of eQVzz/h, for the isotope's tabulated quadrupole moment Q (Stone, IAEA, INDC(NDS)-0833, 2021).", "Spin–orbit coupling is left out, which can move the gradients at and beside Sn. In our tests it moved some heavy elements' by next to nothing, and Bi's in Bi₂Se₃ by over half.", "The gradients are those of the magnetic state, whose order, uneven filling of the orbitals or slight distortion can give a site a gradient or an asymmetry that the structure's symmetry forbids. Where it makes a site's atoms differ, the largest is given. An NQR line leaves out the hyperfine field of that order, which would split it."], "caution": "Some of these results are doubtful; see the notes after them.", "structure": {"cell": {"a": 5.369, "c": 4.114}, "sites": [["La", "2e", 0, 0.5, 0.5], ["Ag", "1a", 0, 0, 0], ["Sn", "1c", 0.5, 0.5, 0]], "relaxed_in": "r²SCAN", "starting_structure": "a calculated one from the Open Quantum Materials Database"}, "values": {"sites": {"La": {"Vzz_1e21_V_per_m2": 6.69, "asymmetry": 0.12, "Vzz_axis": "at right angles to c", "isotope": "139La", "quadrupole_coupling_size_MHz": 33.3, "highest_NQR_line_MHz": 7.13}, "Ag": {"Vzz_1e21_V_per_m2": -1.92, "asymmetry": 0.0}, "Sn": {"Vzz_1e21_V_per_m2": -2.31, "asymmetry": 0.0}}}, "ground_state": {"method": "r²SCAN", "program": "dft", "energy_above_hull_meV_per_atom": 91, "magnetic_order": "ferromagnetic", "kind_of_order_is_decided_in_this_method": false}, "notes_on_the_results": {"notes": ["Among the atoms of La, Vzz lies along 2 different directions.", "At Ag and Sn, a coarser mesh of k-points may change the gradient by up to a quarter, or by 0.04 × 10²¹ V/m² where it is small.", "The remaining notes are on the crystal's structure and ground state.", "Another structure of this formula, one from the Materials Project in space group Fm-3m, lies 35 meV per atom below the crystal.", "The magnetic order is undecided, since a rougher run with opposed spins, which are slight within the atomic spheres, ended near or below parallel spins and wasn't followed up. DFT often gives a metal weak moments that the real one lacks, so this one's may not be real."]}, "run_times": {"this_property": ["r²SCAN single point with electric field gradients, 2 runs (4 atoms, spin-polarised): 26 s (3,380 k-points) and 59 s (8,550 k-points) on 16 vCPUs (Intel Xeon)."]}}